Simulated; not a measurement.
{"formula": "CaAg2Se2", "space_group": "P-3m1", "property": "elastic stiffness", "method": {"name": "r²SCAN, from the stresses under strains of about 1% with the atoms relaxed, at 0 K", "program": "dft", "known_error": "In our tests of r²SCAN on semiconductors and insulators without moments, the bulk modulus was typically 6% from the measured one (167 crystals), and the shear modulus 4%, mostly too high (57)."}, "notes": ["The constants are the independent ones, in Voigt's notation, with x along a and y in the plane of a and b.", "The first three moduli are a polycrystal's, as Hill's means of Reuss's and Voigt's bounds, and they give the sound speeds and the Debye temperature. The hydrostatic bulk modulus is a single crystal's, in the limit of zero pressure. The minimum conductivity is Cahill's estimate of what vibrations alone would carry in the same solid fully disordered, at high temperature, and isn't the crystal's.", "An elastically stable crystal can still have unstable vibrations.", "The remaining notes are on the crystal's structure and ground state.", "r²SCAN puts Cu's and Ag's filled d levels too high, so such a compound's gap is typically 0.6 to 1.1 eV too narrow, and can close."], "values": {"bulk_modulus_GPa": 57.0, "shear_modulus_GPa": 24.0, "young_modulus_GPa": 63.1, "poisson_ratio": 0.32, "elastically_stable": true, "elastic_constants_GPa": {"C11": 90.0, "C12": 43.5, "C13": 39.7, "C33": 87.7, "C44": 25.8, "C14": 6.2}, "density_g_per_cm3": 5.94, "hydrostatic_bulk_modulus_GPa": 57.0, "bulk_modulus_bounds_GPa": [57.0, 57.0], "shear_modulus_bounds_GPa": [23.3, 24.6], "universal_anisotropy_index": 0.28, "bulk_over_shear_modulus": 2.38, "young_moduli_along_x_y_z_GPa": [60.2, 60.2, 64.1], "linear_compressibilities_along_x_y_z_per_TPa": [5.61, 5.61, 6.32], "longitudinal_sound_speed_km_per_s": 3.87, "transverse_sound_speed_km_per_s": 2.01, "mean_sound_speed_km_per_s": 2.25, "debye_temperature_K": 235, "minimum_lattice_thermal_conductivity_W_per_m_K": 0.54}, "structure": {"cell": {"a": 4.332, "c": 7.12}, "sites": [["Ag", "2d", "1/3", "2/3", 0.3885], ["Ca", "1a", 0, 0, 0], ["Se", "2d", "1/3", "2/3", 0.7746]], "relaxed_in": "r²SCAN", "starting_structure": "a calculated one, made by putting other elements into a structure from the Materials Project or the Crystallography Open Database and relaxing it with the learned potential PET-OMat"}, "ground_state": {"method": "r²SCAN", "program": "dft", "energy_above_hull_meV_per_atom": 14, "magnetic_order": "none"}, "run_times": {"this_property": ["r²SCAN relaxation in a fixed cell for the elastic constants, 5 runs (5 atoms, 196 k-points): from 5 s (1 step) to 17 s (4 steps) on 4 vCPUs, summing to 53 s."]}}